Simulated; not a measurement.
{"formula": "NiSn(PO4)2", "space_group": "P2_1/m", "property": "phonon spectrum", "method": {"name": "harmonic phonons by finite displacements in r²SCAN+U", "program": "The DFT code for the forces and phonopy 4.13 for the interpolation, with our own scripts for the force constants and sums", "known_error": "In our tests of r²SCAN on magnetic insulators, mostly with a U, the highest optical frequency at Γ, without any longitudinal shift, was typically 1% from the measured one and at worst 35% (17 crystals), and the entropy, which lacks the spins' part, up to 22% too low (4)."}, "notes": ["The force constants are from frozen waves at 8 distinct wavevectors, on a superlattice that is at least 9 Å across.", "Its magnetic state has less symmetry than its space group, as has any distortion that comes with it, which can split modes, and where it makes two kinds of one named point, the softer is listed.", "The LO–TO splitting is from Born charges and ε∞ found by perturbation theory with PBEsol+U, on the crystal as relaxed in PBEsol+U, with a U of 6.2 eV on Ni, so the longitudinal modes and the highest frequency are less sure than the rest.", "The optical frequencies at Γ are without the shift of the longitudinal modes.", "On a superlattice under 10 Å across the displacements may be off by 5% or more, since it has few of the long waves on which they rest.", "The sums over the modes are given whether or not the crystal survives to each temperature, and leave out anharmonicity, thermal expansion and the spins' part.", "An instability between the calculated wavevectors could be missed, as could a weak one to a uniform strain.", "The Debye temperature is that of a Debye spectrum with the same mean frequency, and can lie far from the usual one, which rests on the sound waves.", "The dispersion's lines are in the reciprocal axes of the conventional cell, and run from Γ up to the wave that doubles the primitive cell. A point with * is interpolated, which is least sure for the lowest branches, and can make a real mode imaginary. At ζ = 0 the longitudinal modes have their shift for that direction. On a superlattice under 10 Å across, a low mode with * can be off by half or more, as one was in our test of HfVGe. The moments make some equivalent directions unlike. Each line is only one of those, and its indices don't say which.", "Wavevectors q are in the reciprocal axes of the conventional cell.", "The values leave out spin–orbit coupling.", "The remaining notes are on the crystal's structure and ground state.", "In our tests on oxides of divalent Mn or Ni, the gap in r²SCAN with a U was mostly too narrow, by up to 1.8 eV.", "r²SCAN+U can choose the wrong magnetic order, or give one to a crystal that really has none."], "values": {"has_imaginary_modes": false, "highest_frequency_cm-1": 1283, "optical_frequencies_at_gamma_cm-1": [72, 93, 131, 136, 149, 154, 154, 161, 170, 176, 182, 185, 188, 208, 211, 217, 224, 229, 237, 238, 255, 296, 297, 309, 320, 320, 321, 325, 331, 341, 345, 368, 368, 371, 383, 463, 465, 501, 506, 526, 528, 531, 542, 550, 570, 571, 571, 586, 587, 650, 656, 676, 688, 871, 880, 920, 922, 929, 929, 945, 954, 1016, 1063, 1067, 1084, 1164, 1172, 1181, 1256], "highest_longitudinal_frequency_at_gamma_cm-1": 1280, "frequencies_at_zone_boundary_cm-1": {"q = (0, 0, 1/2)": [45, 48, 53, 63, 99, 112, 138, 150, 150, 154, 160, 169, 174, 191, 192, 193, 200, 209, 210, 229, 229, 234, 247, 247, 276, 300, 309, 317, 320, 321, 323, 333, 351, 362, 372, 383, 388, 396, 461, 467, 503, 506, 519, 532, 541, 542, 550, 570, 571, 577, 579, 589, 652, 655, 684, 692, 873, 879, 922, 927, 927, 930, 950, 954, 1017, 1064, 1070, 1137, 1166, 1180, 1202, 1283], "q = (1/2, 0, 1/2)": [78, 85, 89, 111, 114, 130, 138, 149, 156, 163, 164, 170, 174, 183, 188, 192, 217, 223, 226, 230, 231, 233, 244, 252, 274, 279, 296, 305, 315, 321, 321, 328, 347, 353, 362, 370, 370, 397, 464, 473, 508, 511, 522, 526, 534, 543, 548, 564, 570, 576, 577, 598, 661, 663, 682, 706, 880, 885, 914, 919, 920, 936, 943, 954, 1026, 1047, 1110, 1146, 1178, 1179, 1192, 1229], "q = (0, 1/2, 0)": [84, 84, 89, 89, 117, 117, 130, 130, 160, 160, 178, 178, 197, 197, 208, 208, 218, 218, 227, 227, 234, 234, 239, 239, 296, 296, 299, 299, 317, 317, 331, 331, 345, 345, 361, 361, 389, 389, 463, 463, 508, 508, 524, 524, 536, 536, 568, 568, 574, 574, 585, 585, 658, 658, 679, 679, 903, 903, 922, 922, 941, 941, 975, 975, 1050, 1050, 1073, 1073, 1166, 1166, 1207, 1207], "q = (1/2, 0, 0)": [85, 90, 105, 105, 119, 141, 144, 147, 155, 158, 160, 167, 178, 179, 185, 186, 213, 218, 221, 221, 232, 238, 241, 255, 262, 291, 294, 311, 312, 316, 317, 326, 339, 347, 372, 384, 385, 397, 462, 474, 505, 508, 521, 530, 534, 542, 549, 561, 570, 571, 580, 599, 661, 663, 687, 704, 880, 884, 914, 919, 923, 931, 945, 951, 1024, 1048, 1123, 1133, 1173, 1184, 1211, 1215], "q = (0, 1/2, 1/2)": [92, 92, 107, 107, 113, 113, 122, 122, 167, 167, 181, 181, 198, 198, 205, 205, 213, 213, 219, 219, 230, 230, 237, 237, 287, 287, 303, 303, 320, 320, 324, 324, 357, 357, 369, 369, 388, 388, 463, 463, 509, 509, 517, 517, 546, 546, 567, 568, 571, 571, 582, 582, 658, 658, 680, 680, 904, 904, 928, 928, 934, 934, 962, 962, 1058, 1058, 1073, 1073, 1170, 1170, 1206, 1206], "q = (1/2, 1/2, 0)": [101, 101, 125, 125, 134, 134, 158, 158, 172, 172, 179, 179, 181, 181, 190, 190, 208, 208, 222, 222, 230, 230, 244, 244, 278, 278, 288, 288, 316, 316, 326, 326, 337, 338, 383, 383, 397, 397, 468, 468, 511, 511, 518, 519, 537, 537, 559, 559, 574, 574, 587, 587, 658, 658, 689, 689, 902, 902, 916, 916, 936, 936, 949, 949, 1037, 1037, 1122, 1122, 1181, 1181, 1200, 1200], "q = (1/2, 1/2, 1/2)": [106, 106, 116, 116, 131, 131, 141, 141, 175, 175, 176, 176, 192, 192, 199, 199, 211, 211, 221, 221, 229, 229, 247, 247, 281, 281, 288, 288, 315, 315, 329, 329, 345, 345, 364, 364, 396, 396, 469, 469, 512, 512, 518, 518, 537, 537, 561, 561, 574, 574, 587, 587, 657, 657, 690, 690, 903, 903, 917, 918, 936, 936, 949, 949, 1037, 1037, 1122, 1122, 1176, 1176, 1203, 1203]}, "dispersion_cm-1": {"(ζ, 0, 0)": {"ζ = 0": [0, 0, 0, 72, 93, 131, 136, 149, 154, 158, 161, 170, 176, 182, 185, 188, 209, 211, 217, 224, 229, 238, 255, 265, 296, 297, 309, 320, 321, 321, 326, 331, 342, 345, 368, 371, 383, 386, 463, 465, 501, 506, 526, 531, 535, 542, 550, 570, 571, 571, 586, 587, 656, 665, 688, 697, 871, 880, 920, 927, 929, 929, 949, 954, 1016, 1067, 1083, 1112, 1164, 1181, 1203, 1258], "ζ = 1/4*": [48, 52, 80, 102, 117, 126, 140, 146, 155, 155, 168, 169, 169, 183, 191, 193, 208, 213, 221, 223, 231, 232, 249, 260, 273, 294, 301, 314, 315, 320, 321, 328, 345, 349, 371, 378, 384, 391, 463, 470, 504, 507, 524, 529, 535, 542, 550, 560, 571, 573, 580, 594, 656, 669, 685, 703, 875, 882, 917, 924, 924, 930, 947, 952, 1019, 1058, 1103, 1124, 1172, 1180, 1206, 1237], "ζ = 1/2": [85, 90, 105, 105, 119, 141, 144, 147, 155, 158, 160, 167, 178, 179, 185, 186, 213, 218, 221, 221, 232, 238, 241, 255, 262, 291, 294, 311, 312, 316, 317, 326, 339, 347, 372, 384, 385, 397, 462, 474, 505, 508, 521, 530, 534, 542, 549, 561, 570, 571, 580, 599, 661, 663, 687, 704, 880, 884, 914, 919, 923, 931, 945, 951, 1024, 1048, 1123, 1133, 1173, 1184, 1211, 1215]}, "(0, ζ, 0)": {"ζ = 0": [0, 0, 0, 72, 93, 132, 136, 149, 154, 154, 161, 170, 176, 182, 187, 208, 211, 217, 223, 229, 237, 238, 241, 256, 296, 297, 309, 320, 321, 321, 325, 338, 341, 345, 368, 368, 371, 385, 463, 470, 501, 511, 526, 528, 531, 550, 564, 570, 571, 571, 586, 587, 650, 656, 676, 688, 880, 908, 921, 929, 929, 945, 954, 1000, 1016, 1063, 1067, 1084, 1164, 1172, 1181, 1256], "ζ = 1/4*": [44, 49, 69, 92, 119, 121, 128, 147, 147, 156, 175, 175, 186, 189, 198, 201, 217, 218, 222, 229, 233, 237, 238, 254, 296, 297, 304, 306, 312, 327, 331, 336, 342, 345, 363, 364, 382, 387, 464, 466, 501, 518, 522, 526, 526, 549, 567, 569, 570, 573, 586, 586, 653, 658, 677, 685, 888, 909, 920, 926, 933, 950, 956, 990, 1031, 1061, 1068, 1079, 1164, 1170, 1187, 1238], "ζ = 1/2": [84, 84, 89, 89, 117, 117, 130, 130, 160, 160, 178, 178, 197, 197, 208, 208, 218, 218, 227, 227, 234, 234, 239, 239, 296, 296, 299, 299, 317, 317, 331, 331, 345, 345, 361, 361, 389, 389, 463, 463, 508, 508, 524, 524, 536, 536, 568, 568, 574, 574, 585, 585, 658, 658, 679, 679, 903, 903, 922, 922, 941, 941, 975, 975, 1050, 1050, 1073, 1073, 1166, 1166, 1207, 1207]}, "(0, 0, ζ)": {"ζ = 0": [0, 0, 0, 72, 93, 131, 136, 149, 154, 154, 161, 170, 176, 182, 185, 188, 211, 211, 217, 224, 229, 237, 238, 255, 297, 300, 309, 320, 321, 321, 326, 331, 345, 363, 368, 371, 383, 399, 463, 465, 501, 506, 526, 528, 540, 542, 550, 570, 571, 571, 587, 587, 650, 656, 687, 688, 871, 880, 920, 928, 929, 929, 950, 954, 1016, 1067, 1067, 1136, 1164, 1181, 1200, 1280], "ζ = 1/4*": [27, 30, 42, 76, 83, 132, 135, 149, 150, 154, 162, 170, 177, 180, 187, 192, 207, 211, 211, 230, 232, 234, 237, 254, 285, 302, 309, 318, 319, 320, 328, 332, 345, 364, 372, 378, 383, 398, 462, 466, 502, 506, 522, 531, 541, 542, 550, 569, 571, 575, 583, 589, 651, 656, 685, 690, 872, 880, 921, 927, 928, 929, 950, 954, 1016, 1065, 1069, 1136, 1165, 1181, 1201, 1281], "ζ = 1/2": [45, 48, 53, 63, 99, 112, 138, 150, 150, 154, 160, 169, 174, 191, 192, 193, 200, 209, 210, 229, 229, 234, 247, 247, 276, 300, 309, 317, 320, 321, 323, 333, 351, 362, 372, 383, 388, 396, 461, 467, 503, 506, 519, 532, 541, 542, 550, 570, 571, 577, 579, 589, 652, 655, 684, 692, 873, 879, 922, 927, 927, 930, 950, 954, 1017, 1064, 1070, 1137, 1166, 1180, 1202, 1283]}}, "density_of_states": {"bin_width_cm-1": 100, "percent_of_modes": [4, 18, 16, 16, 3, 17, 5, 0, 2, 9, 4, 6, 2]}, "mean_frequency_cm-1": 493, "mean_frequency_by_element_cm-1": {"Ni": 205, "Sn": 206, "P": 640, "O": 528}, "debye_temperature_of_the_mean_frequency_K": 945, "widest_gap_cm-1": 164, "branch_groups": [{"branches": 38, "range_cm-1": [0, 401], "kinetic_energy_percent": {"O": 59, "Ni": 15, "Sn": 15, "P": 11}}, {"branches": 2, "range_cm-1": [461, 475], "kinetic_energy_percent": {"O": 89}}, {"branches": 12, "range_cm-1": [499, 599], "kinetic_energy_percent": {"O": 80, "P": 17}}, {"branches": 4, "range_cm-1": [650, 707], "kinetic_energy_percent": {"O": 78, "P": 20}}, {"branches": 8, "range_cm-1": [871, 1000], "kinetic_energy_percent": {"O": 75, "P": 25}}, {"branches": 4, "range_cm-1": [1016, 1154], "kinetic_energy_percent": {"O": 69, "P": 31}}, {"branches": 4, "range_cm-1": [1164, 1283], "kinetic_energy_percent": {"O": 61, "P": 39}}], "zero_point_energy_meV_per_atom": 91.7, "vibrational_free_energy_meV_per_atom": {"50 K": 92, "100 K": 90, "200 K": 84, "298 K": 71, "600 K": 0, "1000 K": -146}, "vibrational_entropy_J_per_K_mol_atoms": {"50 K": 0.8, "100 K": 3.5, "200 K": 9.9, "298 K": 15.6, "600 K": 28.9, "1000 K": 40.5}, "isochoric_heat_capacity_J_per_K_mol_atoms": {"50 K": 2.0, "100 K": 6.2, "200 K": 12.4, "298 K": 16.2, "600 K": 21.6, "1000 K": 23.5}, "isochoric_specific_heat_at_298_K_J_per_g_K": 0.53, "mean_on_site_force_constant_N_per_m": {"Ni": 184, "Sn": 429, "P": 1000, "O": 356}, "rms_displacement_along_one_axis_at_298_K_Å": {"Ni": 0.077, "Sn": 0.065, "P": 0.067, "O": 0.085}, "rms_displacement_along_one_axis_at_0_K_Å": {"Ni": 0.042, "Sn": 0.031, "P": 0.039, "O": 0.055}, "rms_displacement_by_axis_at_298_K_Å": {"Ni": {"a": 0.077, "b": 0.077, "c": 0.076}, "Sn": {"a": 0.065, "b": 0.064, "c": 0.067}, "P": {"a": 0.07, "b": 0.068, "c": 0.063}, "O": {"a": 0.083, "b": 0.089, "c": 0.083}}}, "structure": {"cell": {"a": 4.856, "b": 5.828, "c": 9.839, "beta": 90.27}, "sites": [["Ni", "2e", 0.0725, 0.25, 0.2253], ["Sn", "2e", 0.4385, 0.25, 0.7258], ["P", "2e", 0.6142, 0.25, 0.4097], ["P", "2e", 0.8739, 0.25, 0.9144], ["O", "2e", 0.1822, 0.25, 0.8834], ["O", "2e", 0.309, 0.25, 0.3888], ["O", "2e", 0.6865, 0.25, 0.5618], ["O", "2e", 0.8291, 0.25, 0.0643], ["O", "4f", 0.2372, 0.5424, 0.6607], ["O", "4f", 0.2764, 0.5466, 0.1621]], "relaxed_in": "r²SCAN+U (U = 2.4 eV on Ni)", "starting_structure": "a calculated one from the Materials Project"}, "ground_state": {"method": "r²SCAN+U", "program": "dft", "energy_above_hull_meV_per_atom": 33, "magnetic_order": "antiferromagnetic"}, "notes_on_the_results": {"notes": ["The zone's boundary is listed only where a wave doubles the cell. The softest mode there has 35% of its kinetic energy on Sn, 33% on O, 16% on Ni and 16% on P, and moves the atoms mostly along a.", "The forces are those of its calculated antiferromagnetic order at 0 K."]}, "run_times": {"this_property": ["r²SCAN+U single point, 334 runs (spin-polarised): from 17 s (48 atoms, 16 k-points) to 2.6 min (96 atoms, 8 k-points) on 16 vCPUs, summing to 3.9 h.", "PBEsol+U single point, 2 runs (48 atoms, spin-polarised): 11 s (16 k-points) and 29 s (64 k-points) on 16 vCPUs (AMD EPYC).", "PBEsol+U relaxation (48 atoms, 16 k-points, spin-polarised, 7 steps): 26 s on 16 vCPUs (AMD EPYC).", "PBEsol+U single point with band energies, 2 runs (48 atoms, 64 k-points, spin-polarised): 42 s (bands at 22 k-points) and 82 s (bands at 103 k-points) on 16 vCPUs (AMD EPYC).", "PBEsol+U DFPT permittivity and Born charges with their ground state (48 atoms, 36 k-points, further k-points of its own for the field's response, spin-polarised): 2.9 min on 16 vCPUs (AMD EPYC).", "phonopy, phonon spectrum and thermal properties from given force constants (24 atoms): 12 s on 4 vCPUs (AMD EPYC).", "phonopy, phonon density of states from given force constants (24 atoms): 6 s on 4 vCPUs (AMD EPYC).", "phonopy, phonon dispersion from given force constants (24 atoms): 2 s on 4 vCPUs (AMD EPYC).", "Together these used 63 vCPU-hours."]}}